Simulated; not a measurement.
{"formula": "Rb4GeBr6", "space_group": "R-3c", "property": "electric field gradients and quadrupole couplings", "method": {"name": "r²SCAN+rVV10", "program": "dft", "known_error": "In our tests on 74 crystals, 83 quadrupole couplings of various elements lay typically 10% from the measured ones, and within 25% four times in five, though small ones can be far off."}, "notes": ["The gradients are for atoms at rest. Vzz is the tensor's principal value of largest size. A coupling is the size of eQVzz/h, for the isotope's tabulated quadrupole moment Q (Stone, IAEA, INDC(NDS)-0833, 2021). A site's number counts its element's sites in the structure's order.", "The remaining notes are on the crystal's structure and ground state.", "The gap of a halide in r²SCAN+rVV10 is typically 25 to 35% too narrow, by our tests."], "values": {"sites": {"Rb1": {"Vzz_1e21_V_per_m2": -4.55, "asymmetry": 0.0, "isotope": "87Rb", "quadrupole_coupling_size_MHz": 14.7, "highest_NQR_line_MHz": 7.34}, "Rb2": {"Vzz_1e21_V_per_m2": -2.25, "asymmetry": 0.12, "isotope": "87Rb", "quadrupole_coupling_size_MHz": 7.27, "highest_NQR_line_MHz": 3.64}, "Ge": {"Vzz_1e21_V_per_m2": -0.29, "asymmetry": 0.0, "isotope": "73Ge", "quadrupole_coupling_size_MHz": 1.38, "highest_NQR_line_MHz": 0.23}, "Br": {"Vzz_1e21_V_per_m2": 14.2, "asymmetry": 0.18, "Vzz_axis": "towards a neighbouring Ge", "isotope": "79Br", "quadrupole_coupling_size_MHz": 106, "highest_NQR_line_MHz": 53.4}}}, "structure": {"cell": {"a": 12.949, "c": 16.217}, "sites": [["Rb", "6a", 0, 0, 0.25], ["Rb", "18e", 0.3787, 0, 0.25], ["Ge", "6b", 0, 0, 0], ["Br", "36f", 0.0311, 0.1923, 0.399]], "relaxed_in": "r²SCAN+rVV10", "starting_structure": "a guess, made by putting other elements into another crystal's structure, and relaxing or resizing it with learned potentials"}, "ground_state": {"method": "r²SCAN+rVV10", "program": "dft", "energy_above_hull_meV_per_atom": 0, "magnetic_order": "none"}, "notes_on_the_results": {"notes": ["By Löwdin's projections, Br's p orbital along the axis of Vzz holds 1.75 electrons, and the two across it 1.93 each on average. These counts move charge from anions to cations, so they compare only between sites with like neighbours, and to about 0.03 electron. In our tests an imbalance of under 0.2 electron followed the gradient poorly."]}, "run_times": {"this_property": ["r²SCAN+rVV10 single point with electric field gradients (22 atoms, 54 k-points): 10 s on 16 vCPUs (AMD EPYC).", "r²SCAN+rVV10 single point (22 atoms, 54 k-points): 18 s on 16 vCPUs (Intel Xeon).", "Together these used 7.5 vCPU-minutes."]}}